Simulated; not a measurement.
{"formula": "PdBr2", "space_group": "C2/c", "property": "spin–orbit splittings at the band edges", "method": {"name": "r²SCAN with spin–orbit coupling", "program": "dft", "known_error": "In our tests on 11 semiconductors with no atom heavier than tellurium, r²SCAN's split-off energies were typically 5% under the measured ones (in Carrier and Wei, arXiv:cond-mat/0403409), while its gaps are usually too narrow, and its spin splittings have had only one test against measurement (Sakano et al., arXiv:1205.3005)."}, "notes": ["The bands, and so the gap, were made self-consistent with spin–orbit coupling, with no atom moved.", "The crystal has an inversion, which with time reversal keeps every level twofold, so no band's spins are split.", "Coordinates of k are in the reciprocal axes of the conventional cell.", "The remaining notes are on the crystal's structure and ground state.", "A real form can lie above another if it is made at high pressure or temperature. DFT can also misrank two forms, as r²SCAN puts rutile above anatase, and hcp Co above bcc."], "caution": "The crystal's structure or ground state is in some doubt; see the notes after the results.", "structure": {"cell": {"a": 12.845, "b": 3.918, "c": 6.519, "beta": 101.43}, "sites": [["Pd", "4a", 0, 0, 0], ["Br", "8f", 0.1327, 0.188, 0.3019]], "relaxed_in": "r²SCAN+rVV10", "starting_structure": "a measured one from the Crystallography Open Database"}, "values": {"r²SCAN_gap_without_the_coupling_eV": 0.77, "r²SCAN_gap_with_the_coupling_eV": 0.76, "valence_top_at": "Γ", "conduction_bottom_at": "near k = (0.85, 0, −0.53)", "valence_spin_splitting_meV": 0, "valence_spin_splitting_coefficient_α_eV_Å": 0, "conduction_spin_splitting_meV": 0, "conduction_spin_splitting_coefficient_α_eV_Å": 0}, "ground_state": {"method": "r²SCAN+rVV10", "program": "dft", "energy_above_hull_meV_per_atom": 21, "magnetic_order": "none"}, "notes_on_the_results": {"notes": ["Without the coupling, neither edge is a threefold level that lies clear of the other bands, so no split-off energy is given.", "The remaining notes are on the crystal's structure and ground state.", "The crystal lies 21 meV per atom above another structure of this formula, one built by analogy with a form of PdI₂, in space group P2_1/c.", "In our tests on compounds of Rh, Ir, Pd, Pt or Au with oxygen or a halogen, so narrow a gap in r²SCAN+rVV10 was typically 45 to 65% narrower than HSE06's, which may itself be too wide."]}, "run_times": {"this_property": ["r²SCAN single point, 2 runs (6 atoms): 5 s (72 k-points) and 10 s (240 k-points) on 4 vCPUs (AMD EPYC).", "r²SCAN single point with band energies (6 atoms, 128 k-points, bands at 226 k-points): 7 s on 16 vCPUs (AMD EPYC).", "r²SCAN single point with band energies, 2 runs (6 atoms, 128 k-points): 9 s (bands at 40 k-points) and 9 s (bands at 15 k-points) on 4 vCPUs (AMD EPYC).", "r²SCAN+SOC single point with band energies (6 atoms, 96 k-points, with a search for the band edges over many further k-points): 11 s on 16 vCPUs (AMD EPYC).", "Together these used 7.0 vCPU-minutes."]}}